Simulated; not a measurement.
{"formula": "GeSiO4", "space_group": "P3_121", "property": "lattice thermal conductivity", "of": {"temperature_K": 600}, "method": {"name": "the phonons' Boltzmann equation with three-phonon, four-phonon and isotope scattering, and wave-like tunnelling between branches, on forces from r²SCAN", "program": "The DFT code, phono3py 4.13 and FourPhonon 1.3, with our own scripts for the force constants", "known_error": "In our test of r²SCAN near 300 K on 44 crystals that are bonded in three dimensions, it lay typically 13% above single crystals' measured values and 50% above polycrystals', and one in ten was off by a factor of 2."}, "notes": ["The conductivity is the ordered model's. Scattering by disorder is left out, so the disordered alloy's may be several times lower, above all where it mixes unlike masses.", "The conductivity is a mean over directions, for the perfect lattice as it is at 0 K, whether or not that survives to this temperature.", "The force constants were fitted to the forces in 78 randomly displaced supercells, with Born charges found by perturbation theory with r²SCAN.", "The strongest bonds set the cubic forces' share, which says little of a loosely held atom.", "The carriers' medians are weighted by the heat that each mode carries, and that of the free path needn't be the product of the other two. These medians follow whichever modes still carry the heat, so more scattering can raise them.", "The carriers' speed along a direction is only its part that way, and the figures that name no direction are of the mean.", "Branches are counted from the lowest at each wavevector.", "The phonons' mesh has 405 wavevectors, and a listed mode's share of the heat is that of all its equivalent wavevectors together. The modes nearest Γ also stand for the longer waves that the mesh misses, so their shares, and those of the lowest frequencies, depend on the mesh. The four-phonon rates are sampled at random, so the lifetime and share of a mode that is scattered mostly that way can be far off.", "Tunnelling between branches is in the conductivity, and is left out of the shares of the heat and of the medians. Tunnelling isn't calculated again for any figure in grains, with one isotope or without four-phonon scattering.", "The grains' walls are taken to scatter every phonon.", "Wavevectors q are in the reciprocal axes of the conventional cell.", "The remaining notes are on the crystal's structure and ground state.", "The gap in r²SCAN is typically 20 to 30% too narrow, by our tests."], "structure": {"cell": {"a": 4.95, "c": 11.063}, "sites": [["Ge", "3a", 0.4577, 0, "1/3"], ["Si", "3b", 0.4588, 0, "5/6"], ["O", "6c", 0.1063, 0.7015, 0.2791], ["O", "6c", 0.1254, 0.7195, 0.7867]], "relaxed_in": "r²SCAN", "starting_structure": "an ordered model of a disordered alloy, made by putting other elements into a structure from the Materials Project or the Crystallography Open Database and relaxing it with the learned potential PET-OMat"}, "values": {"conductivity_W_per_m_K": 2.9, "conductivity_by_axis_W_per_m_K": {"a": 2.1, "b": 2.1, "c": 4.3}, "isotopically_pure_conductivity_W_per_m_K": 2.9, "conductivity_in_100_nm_grains_W_per_m_K": 2.3, "lattice_thermal_diffusivity_mm2_per_s": 1.0, "isochoric_heat_capacity_MJ_per_m3_K": 2.73, "heat_carriers": {"median_free_path_nm": 18, "median_speed_km_per_s": 3.3, "median_lifetime_ps": 5.2, "percent_of_heat_capacity_that_carries_half_the_heat": 0.54}, "heat_carriers_along_the_best_direction": {"median_speed_km_per_s": 2.7, "median_lifetime_ps": 6.3, "percent_of_heat_capacity_that_carries_half_the_heat": 0.37}, "heat_carriers_along_the_worst_direction": {"median_speed_km_per_s": 2.1, "median_lifetime_ps": 4.5, "percent_of_heat_capacity_that_carries_half_the_heat": 0.31}, "frequency_below_which_heat_is_carried_cm-1": {"50%": 57, "90%": 173}, "percent_of_heat_by_frequency_cm-1": {"0 to 25": 7, "25 to 50": 34, "50 to 75": 25, "75 to 100": 13, "100 to 125": 5, "125 to 150": 4, "150 to 175": 4, "175 to 200": 2, "200 to 225": 2, "225 to 250": 1, "over 250": 5}, "percent_of_heat_by_branch": {"1": 15, "2": 29, "3": 23, "4": 6, "5": 8, "6": 2, "7 to 54": 17}, "modes_that_carry_the_most_heat": [{"branch": 2, "at": "q = (1/9, 0, 0)", "equivalent_wavevectors": 6, "frequency_cm-1": 31, "speed_km_per_s": 3.9, "lifetime_ps": 20, "percent_of_heat": 7.3}, {"branch": 3, "at": "q = (1/9, 0, 1/5)", "equivalent_wavevectors": 6, "frequency_cm-1": 57, "speed_km_per_s": 5.3, "lifetime_ps": 9.9, "percent_of_heat": 5.3}, {"branch": 3, "at": "q = (0, 0, 1/5)", "equivalent_wavevectors": 2, "frequency_cm-1": 34, "speed_km_per_s": 5.5, "lifetime_ps": 31, "percent_of_heat": 5.1}, {"branch": 2, "at": "q = (0, 1/9, 1/5)", "equivalent_wavevectors": 6, "frequency_cm-1": 35, "speed_km_per_s": 3.3, "lifetime_ps": 19, "percent_of_heat": 3.9}, {"branch": 2, "at": "q = (1/9, 0, 1/5)", "equivalent_wavevectors": 6, "frequency_cm-1": 35, "speed_km_per_s": 3.6, "lifetime_ps": 15, "percent_of_heat": 3.6}, {"branch": 3, "at": "q = (1/9, 0, 0)", "equivalent_wavevectors": 6, "frequency_cm-1": 39, "speed_km_per_s": 4.5, "lifetime_ps": 7.2, "percent_of_heat": 3.4}, {"branch": 2, "at": "q = (0, 0, 1/5)", "equivalent_wavevectors": 2, "frequency_cm-1": 23, "speed_km_per_s": 4.1, "lifetime_ps": 35, "percent_of_heat": 3.3}, {"branch": 3, "at": "q = (0, 1/9, 1/5)", "equivalent_wavevectors": 6, "frequency_cm-1": 54, "speed_km_per_s": 5.2, "lifetime_ps": 4.0, "percent_of_heat": 2.0}], "heat_capacity_weighted_anharmonic_linewidth_percent_of_frequency": 4.0, "that_linewidth_without_four_phonon_scattering_percent": 2.5, "cubic_forces_at_classical_thermal_displacements_percent_of_harmonic": 20, "four_phonon_percent_of_heat_carrying_phonons_scattering": 36, "tunnelling_percent_of_conductivity": 23}, "ground_state": {"method": "r²SCAN", "program": "dft", "energy_above_hull_meV_per_atom": 41, "magnetic_order": "none"}, "notes_on_the_results": {"notes": ["The conductivity would be 55% higher without four-phonon scattering, and unchanged in the relaxation-time approximation.", "Our own correction for the longest sound waves, which phono3py's mesh samples poorly, gives 12% of the conductivity.", "A separate calculation of its harmonic spectrum, by frozen waves, found no imaginary mode at its own wavevectors."]}, "run_times": {"this_property": ["Drawing of randomly displaced supercells: 2 s on 4 vCPUs (AMD EPYC).", "r²SCAN single point, 42 runs: from 8 s (54 atoms, 3 k-points) to 17 s (90 atoms, 2 k-points) on 4 vCPUs (AMD EPYC), summing to 9.2 min.", "r²SCAN single point, 40 runs: from 6 s (72 atoms, 4 k-points) to 20 s (90 atoms, 2×2×2 k-mesh) on 16 vCPUs (AMD EPYC), summing to 6.6 min.", "r²SCAN DFPT permittivity and Born charges with their ground state (18 atoms, 50 k-points, 50-point k-mesh for the density and further k-points of its own for the field's response): 11 s on 16 vCPUs (AMD EPYC).", "phono3py and FourPhonon, phonon Boltzmann transport with three-phonon scattering and randomly sampled four-phonon processes, after a fit of force constants to given forces (18 atoms, 405 three-phonon q-points): 3.1 min on 16 vCPUs (AMD EPYC).", "Together these used 3.2 vCPU-hours."]}}